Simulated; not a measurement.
{"formula": "AgC4O2Br2", "space_group": "P2_1/c", "property": "orbital make-up of the electronic states", "method": {"name": "r²SCAN+rVV10, with Löwdin's projections of the states", "program": "our DFT code", "known_error": "In our tests on 61 crystals, our DFT code and VASP agreed within 0.05 eV on a centre and 1 point on a share nine times in ten, but another choice of orbitals often changes a share by 10 to 60% of itself, and typically moves a centre by 0.1 eV, or by 0.3 for an early metal's d and 0.7 for a metal's p."}, "notes": ["Our DFT code projects the states on free atoms' orbitals, made orthogonal by Löwdin's method, and our own script averages over energy, so counts and shares are approximate.", "A shell's centre is the mean energy of the middle 80% of its filled states, over all its element's atoms, and its marks are the means around their 10% and 90% points. Its count includes its share of the bonds, so a formally empty shell has one too.", "What a shell has below the lowest energy that is counted, as in the 2s bands of N, O and F, is left out, so its count can be short.", "Energies are from the valence-band top, and states are counted down to −12 eV. A shell may have gaps between its marks, so its centre is a mean and needn't be a level. Weight in a distant band can pull a mark far out, and the centre too.", "The shares of the highest filled and the lowest empty state are means over any states that are degenerate with them. Those within 0.3 eV can differ, since a flatter band nearby can outweigh that state.", "The rest of the states lies in shells that aren't named, such as most elements' outer s, or in no orbital, as between the atoms. At the lowest empty state it is so large that the named shells are a poor description. Most metals' empty p shells aren't projected on, so their neighbours' counts and shares take in part of that weight.", "These states are calculated without spin–orbit coupling, which would split Br 4p.", "The remaining notes are on the crystal's structure and ground state.", "r²SCAN+rVV10 puts Cu's and Ag's filled d levels too high, so such a compound's gap is typically 0.8 to 1.5 eV too narrow, and can close."], "values": {"filled_shells": {"Ag 4d": {"electrons_per_atom": 9.9, "centre_eV": -2.1, "lower_mark_eV": -3.4, "upper_mark_eV": -0.9}, "C 2p": {"electrons_per_atom": 2.2, "centre_eV": -5.68, "lower_mark_eV": -9.4, "upper_mark_eV": -1.6}, "O 2p": {"electrons_per_atom": 4.7, "centre_eV": -4.31, "lower_mark_eV": -7.9, "upper_mark_eV": -1.2}, "Br 4p": {"electrons_per_atom": 4.9, "centre_eV": -3.07, "lower_mark_eV": -6.2, "upper_mark_eV": -1.1}}, "shares_within_0.3_eV_of_the_valence_band_top_percent": {"Ag 4d": 50, "O 2p": 33, "C 2p": 10, "Br 4p": 5, "the rest": 3}, "shares_within_0.3_eV_of_the_conduction_band_bottom_percent": {"C 2p": 54, "Br 4p": 12, "O 2p": 8, "Ag 4d": 1, "the rest": 24}, "shares_of_the_highest_filled_state_percent": {"Ag 4d": 47, "O 2p": 36, "C 2p": 11, "Br 4p": 4, "the rest": 2}, "shares_of_the_lowest_empty_state_percent": {"Br 4p": 33, "C 2p": 18, "Ag 4d": 2, "O 2p": 1, "the rest": 45}}, "structure": {"cell": {"a": 9.758, "b": 5.659, "c": 12.52, "beta": 122.03}, "sites": [["Ag", "4e", 0.0778, 0.216, 0.5061], ["C", "4e", 0.2442, 0.7344, -0.0001], ["C", "4e", 0.3408, 0.0314, 0.905], ["C", "4e", 0.378, 0.6322, 0.4998], ["C", "4e", 0.4606, 0.1656, 0.9055], ["O", "4e", 0.1545, 0.6451, 0.5239], ["O", "4e", 0.234, 0.5186, 0.9763], ["Br", "4e", 0.1234, 0.0562, 0.7711], ["Br", "4e", 0.4049, 0.1066, 0.2792]], "relaxed_in": "r²SCAN+rVV10", "starting_structure": "a calculated one from the Materials Cloud three-dimensional crystals database, as copied in the data set Massive Atomic Diversity"}, "ground_state": {"method": "r²SCAN+rVV10", "program": "our DFT code", "energy_above_hull_meV_per_atom": 336, "magnetic_order": "none"}, "run_times": {"this_property": ["Our DFT code, r²SCAN+rVV10 single point with density of states (36 atoms, 45 k-points, 360-point k-mesh for the density of states): 86 s on 16 vCPUs (AMD EPYC)."]}}